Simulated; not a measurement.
{"material": "amorphous SiO₂/largely crystalline HfO₂ with an oxide layer of 75% P and 25% Ba", "family": "dipole layers between amorphous silica and largely crystalline hafnia", "design": {"dopant": "P", "codopant": "Ba", "share": 25}, "added_cations_1e14_per_cm2": {"Ba": 1.81, "P": 5.44}, "method": "Learned potentials made this structure. NEP89 quenched the two films, and PET-MAD relaxed them, and then, with every mass set to 25 u, melted the middle of the stack at 5000 K, held it at 3200 K for 4.5 ps, cooled it to 1400 K in 9 ps and then to 100 K, and relaxed it. r²SCAN at 500 eV (PAW, Γ point, dipole correction) then relaxed it for up to 12 steps, towards 0.12 eV/Å. Atoms tagged 0 stayed where the potentials put them, and those tagged 2 moved as one body. The undoped stacks' and crystalline oxides' values were calculated beforehand in the DFT code, with the same PAW files. A threshold shift is the vacuum step of a blank, which is the same stack with a layer of HfO₂, less this stack's. In trials with P alone, no chain of bonds joined the silica to the hafnia in 3 of 16 cells. The shift of such a cell is that of two separate faces with the oxide between them, and not of a bonded gate stack.", "check_against_measurements": "This method missed its check: for six elements, differences between mean shifts were 0.32 V off, where 0.25 was allowed and predicting no change gives 0.44. That supports a large change's direction, and not its size. The other quantities are unchecked. No measured shift was compared for Ba. No measured shift was compared for P.", "limits": "There is no silicon channel, gate metal or fixed charge, and the layer was put at the interface by hand. The potentials have no explicit long-range electrostatics. PET-MAD's energies favour large dipoles more than r²SCAN's do, so it probably exaggerates differences between layers. The slab's free faces can set its gap. The melt's height is fixed by an assumed volume for each oxide, which the added thickness mostly repeats.", "note": "This is one small glass. Its step scatters from glass to glass by 0.6 to 1.2 V, depending on the layer, so only the mean of many is a prediction. A state's shares are as the DFT code divides it among the atoms, and another division would give other shares.", "zero_of_the_shifts": "The blank only adds HfO₂ to HfO₂, which should shift nothing, yet its vacuum step lies 0.26 ± 0.05 V from that of the stack with no layer, for an unknown cause. So the zero of these shifts is unsure by about that much, and those from the blank were mostly more negative than the measured ones.", "threshold_shift_of_all_cells_V": {"mean": -0.817, "standard_error": 0.097, "cells": 127, "mean_from_the_stack_with_no_layer": -0.553}, "r2SCAN": {"vacuum_step_hafnia_less_silica_eV": 0.961, "slab_gap_eV": 2.746, "highest_filled_state_shares": {"O": 0.95, "Si": 0.0, "Hf": 0.05, "P": 0.0, "Ba": 0.0}, "lowest_empty_state_shares": {"O": 0.66, "Si": 0.33, "Hf": 0.0, "P": 0.0, "Ba": 0.0}, "threshold_shift_V": -1.937, "largest_force_left_eV_per_angstrom": 0.299, "dopants": {"Ba": {"effective_coordination_number": 5.91, "oxygen_bond_angstrom": 2.75, "share_of_its_oxygens_on_Si": 0.0, "share_of_its_oxygens_on_Hf": 0.62}, "P": {"effective_coordination_number": 3.84, "oxygen_bond_angstrom": 1.533, "share_of_its_oxygens_on_Si": 0.19, "share_of_its_oxygens_on_Hf": 0.38}}, "Si_O_Si_bridges": 46, "oxygens_on_one_Si": 4, "O_O_bonds": 0}, "structure_from_the_learned_potentials": {"cell_angstrom": [10.5, 10.5, 30.0], "elements": "O O O O O O Si O Si Si Si O O O O O Si Si Si O O O O O O Si Si Si O O O Si O O O O Si O O O O Si O O O O Si Si O O Si Si O O Si O O O O O Si Si Si Si O O O Si O O O Si O O Hf O O Hf O Hf O O O Hf O Hf O O O O Hf O Hf Hf Hf Hf O O O O O O Hf O O O Hf O Hf O O O O Hf O O Hf Hf O O O Hf O O Hf O Hf O O O Hf Hf O O O Hf Hf O O O O Hf O O O O O O P Ba O P O O P O O P Ba P O P O O O O O O O", "tags": "1011100110110100010100100110001000010111100100001000111100111110010101012111221222212211122121112112112221111211222212122112211221112212211122211111111111111111111111111", "positions_angstrom": [[7.692, 2.594, 9.7], [5.072, 6.774, 6.322], [6.34, 5.254, 8.795], [8.225, 4.333, 11.65], [1.042, 8.094, 11.727], [7.881, 7.636, 5.985], [1.552, 8.604, 6.327], [6.858, 9.938, 12.154], [4.78, 5.261, 9.255], [4.148, 9.952, 6.16], [8.166, 0.09, 11.481], [5.104, 6.811, 10.08], [2.979, 3.093, 6.229], [3.55, 3.883, 12.897], [3.766, 5.393, 8.052], [9.77, 1.144, 8.416], [4.413, 2.364, 6.461], [5.449, 9.722, 12.901], [8.202, 1.289, 8.82], [4.364, 4.257, 10.407], [1.189, 4.68, 7.811], [5.832, 3.13, 6.153], [1.73, 10.499, 12.035], [2.469, 7.542, 7.192], [9.342, 5.638, 5.264], [1.27, 6.527, 11.287], [3.103, 0.699, 11.605], [9.357, 4.074, 5.71], [6.7, 7.83, 8.176], [0.802, 9.751, 7.191], [1.198, 6.548, 9.653], [0.252, 5.694, 8.672], [4.373, 0.968, 5.612], [9.897, 6.681, 7.671], [2.63, 5.498, 5.729], [7.922, 6.698, 10.434], [3.447, 0.871, 8.614], [8.256, 1.633, 12.0], [0.633, 9.848, 9.761], [6.04, 3.067, 11.926], [10.218, 6.093, 11.812], [7.42, 2.819, 6.432], [1.883, 1.278, 8.43], [5.322, 5.695, 12.378], [0.444, 3.66, 5.622], [4.423, 2.023, 8.049], [1.805, 4.212, 6.354], [0.62, 0.262, 8.43], [5.582, 7.465, 15.905], [3.784, 10.035, 7.752], [9.432, 7.019, 6.131], [6.34, 7.835, 6.599], [4.32, 0.384, 12.631], [9.653, 4.904, 9.551], [6.745, 6.744, 9.359], [2.933, 6.605, 11.653], [8.34, 2.939, 5.024], [7.462, 1.465, 7.366], [4.852, 8.345, 12.27], [3.72, 0.423, 10.141], [4.896, 4.182, 11.977], [9.034, 5.509, 10.917], [4.474, 6.925, 11.716], [3.541, 6.37, 6.777], [8.438, 3.956, 7.108], [7.897, 0.051, 9.845], [2.795, 9.296, 5.454], [7.564, 2.908, 11.301], [5.598, 9.187, 6.034], [9.564, 9.878, 11.851], [0.24, 7.899, 5.588], [0.582, 9.555, 11.354], [7.877, 3.092, 22.958], [3.422, 6.543, 19.19], [2.319, 6.707, 20.848], [3.92, 4.223, 16.567], [7.876, 10.093, 22.958], [4.038, 1.338, 23.455], [1.223, 2.72, 19.482], [1.373, 6.587, 24.55], [7.92, 1.34, 24.915], [10.405, 6.589, 23.156], [10.404, 3.089, 23.158], [7.764, 3.066, 20.844], [2.667, 4.838, 24.926], [1.373, 3.087, 24.55], [4.045, 10.146, 19.238], [0.656, 6.765, 19.518], [1.039, 0.009, 19.824], [7.92, 4.839, 24.913], [6.627, 3.086, 24.544], [8.827, 8.314, 21.076], [9.29, 4.838, 23.442], [4.392, 0.46, 17.543], [2.367, 3.264, 17.553], [10.481, 8.665, 19.586], [0.227, 1.337, 24.971], [6.564, 4.602, 20.754], [1.314, 8.492, 21.086], [5.481, 1.336, 24.976], [6.171, 6.994, 19.905], [9.042, 3.093, 19.286], [1.373, 10.086, 24.551], [0.226, 4.838, 24.972], [2.627, 6.591, 22.969], [9.183, 1.287, 21.288], [10.432, 4.825, 19.466], [3.887, 4.935, 21.352], [5.003, 5.379, 19.609], [10.403, 10.087, 23.159], [10.264, 1.424, 17.203], [3.672, 3.646, 19.144], [5.151, 10.087, 23.163], [6.627, 6.586, 24.544], [2.668, 1.341, 24.927], [5.48, 8.336, 24.976], [7.838, 10.335, 20.834], [9.29, 1.338, 23.443], [3.462, 1.394, 21.341], [2.625, 3.092, 22.967], [7.878, 6.591, 22.957], [7.826, 6.402, 20.709], [6.684, 1.364, 20.539], [2.668, 8.34, 24.924], [4.04, 8.337, 23.453], [3.776, 8.294, 21.397], [10.206, 1.389, 19.194], [5.48, 4.837, 24.975], [7.919, 8.339, 24.912], [1.356, 4.833, 20.975], [2.833, 10.0, 20.794], [2.691, 3.252, 20.833], [0.226, 8.336, 24.972], [5.151, 3.087, 23.163], [2.684, 1.356, 17.294], [6.627, 10.086, 24.545], [9.291, 8.337, 23.442], [6.114, 9.818, 16.915], [0.938, 4.686, 17.763], [8.752, 5.939, 19.039], [5.152, 6.586, 23.161], [4.038, 4.837, 23.454], [2.625, 10.093, 22.968], [9.101, 4.76, 21.355], [5.364, 2.268, 17.23], [6.261, 4.016, 15.564], [0.461, 7.55, 15.567], [9.861, 4.173, 14.757], [9.646, 0.874, 15.892], [8.058, 5.853, 16.397], [1.101, 3.058, 13.195], [5.381, 8.951, 15.903], [0.844, 8.872, 17.682], [10.456, 1.674, 14.746], [0.445, 3.183, 14.709], [5.955, 4.645, 17.937], [2.605, 2.273, 11.408], [5.408, 3.746, 16.759], [2.689, 6.856, 16.724], [10.363, 8.565, 16.501], [1.668, 3.354, 15.549], [2.177, 3.519, 12.213], [5.743, 9.537, 14.458], [8.206, 0.957, 15.736], [9.031, 8.219, 17.111], [8.975, 10.196, 19.226], [3.888, 9.372, 16.164], [1.642, 4.605, 11.344], [10.285, 9.942, 15.649]]}, "structure_after_r2SCAN": {"cell_angstrom": [10.5, 10.5, 30.0], "elements": "O O O O O O Si O Si Si Si O O O O O Si Si Si O O O O O O Si Si Si O O O Si O O O O Si O O O O Si O O O O Si Si O O Si Si O O Si O O O O O Si Si Si Si O O O Si O O O Si O O Hf O O Hf O Hf O O O Hf O Hf O O O O Hf O Hf Hf Hf Hf O O O O O O Hf O O O Hf O Hf O O O O Hf O O Hf Hf O O O Hf O O Hf O Hf O O O Hf Hf O O O Hf Hf O O O O Hf O O O O O O P Ba O P O O P O O P Ba P O P O O O O O O O", "tags": "1011100110110100010100100110001000010111100100001000111100111110010101012111221222212211122121112112112221111211222212122112211221112212211122211111111111111111111111111", "positions_angstrom": [[7.685, 2.599, 9.688], [5.072, 6.774, 6.322], [6.339, 5.261, 8.763], [8.223, 4.337, 11.635], [1.037, 8.087, 11.698], [7.881, 7.636, 5.985], [1.552, 8.604, 6.327], [6.843, 9.951, 12.103], [4.787, 5.262, 9.259], [4.148, 9.952, 6.16], [8.169, 0.091, 11.479], [5.114, 6.81, 10.064], [2.979, 3.093, 6.229], [3.548, 3.909, 12.884], [3.766, 5.393, 8.052], [9.77, 1.144, 8.416], [4.413, 2.364, 6.461], [5.451, 9.743, 12.885], [8.202, 1.289, 8.82], [4.397, 4.263, 10.413], [1.189, 4.68, 7.811], [5.832, 3.13, 6.153], [1.735, 10.504, 12.004], [2.469, 7.542, 7.192], [9.342, 5.638, 5.264], [1.285, 6.52, 11.266], [3.107, 0.717, 11.605], [9.357, 4.074, 5.71], [6.7, 7.83, 8.176], [0.802, 9.751, 7.191], [1.197, 6.563, 9.627], [0.252, 5.694, 8.672], [4.373, 0.968, 5.612], [9.897, 6.681, 7.671], [2.63, 5.498, 5.729], [7.936, 6.693, 10.411], [3.447, 0.871, 8.614], [8.28, 1.637, 11.968], [0.635, 9.841, 9.747], [6.047, 3.072, 11.922], [10.239, 6.072, 11.798], [7.42, 2.819, 6.432], [1.883, 1.278, 8.43], [5.336, 5.724, 12.369], [0.444, 3.66, 5.622], [4.423, 2.023, 8.049], [1.805, 4.212, 6.354], [0.62, 0.262, 8.43], [5.366, 7.478, 15.869], [3.784, 10.035, 7.752], [9.432, 7.019, 6.131], [6.34, 7.835, 6.599], [4.327, 0.413, 12.617], [9.656, 4.898, 9.539], [6.747, 6.738, 9.358], [2.944, 6.618, 11.631], [8.34, 2.939, 5.024], [7.462, 1.465, 7.366], [4.839, 8.393, 12.192], [3.721, 0.429, 10.133], [4.914, 4.198, 12.004], [9.045, 5.504, 10.913], [4.478, 6.948, 11.717], [3.541, 6.37, 6.777], [8.438, 3.956, 7.108], [7.907, 0.049, 9.83], [2.795, 9.296, 5.454], [7.563, 2.908, 11.301], [5.598, 9.187, 6.034], [9.563, 9.867, 11.829], [0.24, 7.899, 5.588], [0.585, 9.553, 11.349], [8.072, 3.037, 22.918], [3.621, 6.47, 19.157], [2.537, 6.659, 20.823], [3.924, 4.408, 16.522], [8.071, 10.038, 22.919], [4.233, 1.284, 23.415], [1.344, 2.652, 19.471], [1.568, 6.533, 24.51], [8.116, 1.286, 24.876], [10.6, 6.535, 23.117], [10.599, 3.034, 23.119], [7.97, 2.992, 20.806], [2.863, 4.783, 24.887], [1.568, 3.033, 24.511], [4.048, 10.114, 19.114], [0.928, 6.704, 19.456], [1.161, -0.124, 19.687], [8.115, 4.785, 24.874], [6.822, 3.032, 24.505], [9.017, 8.251, 21.076], [9.485, 4.784, 23.403], [4.34, 0.492, 17.448], [2.472, 3.278, 17.52], [10.586, 8.545, 19.622], [0.422, 1.283, 24.931], [6.765, 4.52, 20.639], [1.473, 8.419, 21.088], [5.676, 1.282, 24.936], [6.339, 6.912, 19.843], [9.215, 3.037, 19.223], [1.568, 10.032, 24.511], [0.421, 4.784, 24.933], [2.822, 6.536, 22.929], [9.37, 1.224, 21.223], [10.605, 4.787, 19.491], [4.09, 4.86, 21.29], [5.179, 5.291, 19.53], [10.598, 10.033, 23.12], [10.114, 1.26, 17.066], [3.817, 3.564, 19.08], [5.346, 10.033, 23.124], [6.822, 6.532, 24.504], [2.863, 1.286, 24.888], [5.675, 8.282, 24.936], [7.992, 10.288, 20.811], [9.486, 1.284, 23.403], [3.616, 1.329, 21.288], [2.82, 3.038, 22.928], [8.073, 6.537, 22.918], [7.966, 6.342, 20.691], [6.864, 1.323, 20.493], [2.863, 8.285, 24.885], [4.235, 8.283, 23.414], [3.965, 8.271, 21.332], [10.347, 1.288, 19.066], [5.675, 4.783, 24.936], [8.114, 8.284, 24.873], [1.547, 4.784, 20.952], [2.951, 9.943, 20.758], [2.855, 3.182, 20.791], [0.421, 8.282, 24.933], [5.346, 3.033, 23.124], [2.586, 1.341, 17.29], [6.822, 10.032, 24.505], [9.486, 8.283, 23.403], [6.06, 9.812, 16.864], [0.997, 4.599, 17.712], [8.99, 6.023, 19.04], [5.347, 6.532, 23.122], [4.233, 4.783, 23.415], [2.82, 10.039, 22.929], [9.287, 4.706, 21.298], [5.216, 2.318, 16.949], [6.17, 4.084, 15.346], [0.552, 7.435, 15.378], [9.876, 3.969, 14.84], [9.694, 0.733, 15.678], [8.232, 5.552, 16.39], [1.081, 3.158, 13.139], [5.304, 8.966, 15.86], [0.43, 8.614, 17.569], [10.679, 1.551, 14.663], [0.537, 3.08, 14.711], [6.066, 4.565, 17.786], [2.613, 2.288, 11.39], [5.375, 3.82, 16.584], [2.682, 6.94, 16.799], [10.225, 8.386, 16.197], [1.796, 3.311, 15.466], [2.186, 3.547, 12.18], [5.752, 9.506, 14.41], [8.303, 0.858, 15.272], [8.785, 8.044, 16.347], [9.089, 10.104, 19.193], [3.829, 9.492, 16.035], [1.686, 4.62, 11.267], [10.369, 9.827, 15.457]]}, "run_times": ["melt and quench of 2 cells with the learned potential PET-MAD, 64 runs (169 atoms): 2,009 to 7,471 s each on 4 vCPUs (AMD EPYC, Intel Xeon).", "r²SCAN relaxation, 128 runs (169 atoms): 152 to 1,384 s each on 16 vCPUs (AMD EPYC, Intel Xeon).", "HSE06 single point, 4 runs (169 atoms): 619 to 763 s each on 16 vCPUs (AMD EPYC)."]}